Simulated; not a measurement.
{"formula": "Li4AlTcO6", "space_group": "C2", "property": "plasma frequency and Fermi velocity", "method": {"name": "r²SCAN", "program": "The DFT code and BoltzTraP2 26.3.1", "known_error": "In our tests on 28 metals, its plasma frequencies missed the measured ones by 13% in the median and were mostly too high, most of all in the magnets Fe and FeSn, at 1.7 and 2.6 times the measured."}, "notes": ["BoltzTraP2 interpolated the bands from 1549 irreducible k-points. The sums over the Fermi surface are at 300 K, without spin–orbit coupling. The plasma frequency is Drude's, unscreened. All electrons are taken to have one mean free path λ, which isn't calculated. Correlations that make electrons heavier are left out.", "These are the figures of the magnetic order that is given, and can change much with that order.", "The remaining notes are on the crystal's structure and ground state.", "Without a U, r²SCAN can turn an insulating oxide or halide with moments into a metal.", "r²SCAN can give a metal moments that are too large, or that the real one lacks, and can choose the wrong order."], "caution": "Some of these results are doubtful; see the notes after them.", "values": {"plasma_frequency_eV": 0.22, "rms_fermi_velocity_1e5_m_per_s": 0.79, "resistivity_times_mean_free_path_1e-16_ohm_m2": 801, "lowest_plasma_frequency_eV": 0.19, "highest_plasma_frequency_eV": 0.27, "resistivity_times_mean_free_path_along_best_axis_1e-16_ohm_m2": 581, "resistivity_times_mean_free_path_along_worst_axis_1e-16_ohm_m2": null, "spin_polarisation_of_current_percent": 100}, "structure": {"cell": {"a": 5.053, "b": 8.599, "c": 5.069, "beta": 110.32}, "sites": [["Li", "2a", 0, 0, 0], ["Li", "2a", 0, 0.3169, 0], ["Li", "2a", 0, 0.6508, 0], ["Li", "2b", 0, 0.1485, 0.5], ["Al", "2b", 0, 0.8227, 0.5], ["Tc", "2b", 0, 0.4834, 0.5], ["O", "4c", 0.2189, 0.6585, 0.7265], ["O", "4c", 0.2385, 0.8343, 0.2751], ["O", "4c", 0.2464, 0.9749, 0.7275]], "relaxed_in": "r²SCAN", "starting_structure": "a calculated one from the Open Quantum Materials Database"}, "ground_state": {"method": "r²SCAN", "program": "dft", "energy_above_hull_meV_per_atom": 31, "magnetic_order": "ferromagnetic", "kind_of_order_is_decided_in_this_method": false}, "notes_on_the_results": {"notes": ["The plasma frequency is 0.27 eV normal to the bc plane, 0.21 along c and 0.19 along b, with a root mean square of 0.22.", "The resistivity times λ is 581 × 10⁻¹⁶ Ω m² normal to the bc plane, 923 along c and 1100 along b, with a harmonic mean of 801. A product of over 999 isn't given as a value, since it is only rough, and the k-mesh's noise can make it far too low.", "The mean plasma frequency is 0.22 eV for the majority spin and 0.00 eV for the minority spin, which add in squares. In these sums the two spins have 0.03 and 0.00 states per eV and atom. With one relaxation time, the current's spin polarisation is 100%, in favour of the majority spin.", "A plasma frequency under 0.2 eV may be mostly the k-mesh's noise.", "In this method it has few carriers, whose number rests on a slight overlap of the bands, so these figures are only rough.", "The remaining notes are on the crystal's structure and ground state.", "The magnetic order is undecided, since the lowest states are too close to rank with confidence.", "The gap depends on the order: in r²SCAN and on the same k-points, another state, with opposed spins and no net moment, has a gap of 0.38 eV."]}, "run_times": {"this_property": ["r²SCAN single point with band energies, 6 runs (12 atoms, 10×10×10 k-mesh, spin-polarised): from 32 s (bands at 320 k-points) to 66 s (bands at 774 k-points) on 16 vCPUs (Intel Xeon), summing to 5.0 min.", "BoltzTraP2, band interpolation and Boltzmann transport, 3 runs (12 atoms, 3 bands): from 3 s (227 irreducible k-points) to 9 s (1,549 irreducible k-points) on 4 vCPUs (Intel Xeon), summing to 16 s.", "Together these used 81 vCPU-minutes."]}}